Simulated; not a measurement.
{"formula": "Li2Ca2US6", "space_group": "C2/m", "property": "orbital make-up of the electronic states", "method": {"name": "r²SCAN, with Löwdin's projections of the states", "program": "our DFT code", "known_error": "In our tests on 61 crystals, our DFT code and VASP agreed within 0.05 eV on a centre and 1 point on a share nine times in ten, but another choice of orbitals often changes a share by 10 to 60% of itself, and typically moves a centre by 0.1 eV, or by 0.3 for an early metal's d and 0.7 for a metal's p."}, "notes": ["Our DFT code projects the states on free atoms' orbitals, made orthogonal by Löwdin's method, and our own script averages over energy, so counts and shares are approximate.", "A shell's centre is the mean energy of the middle 80% of its filled states, over all its element's atoms, and its marks are the means around their 10% and 90% points. Its count includes its share of the bonds, so a formally empty shell has one too.", "Energies are from the valence-band top, and states are counted down to −12 eV, or −17 for U 6d and S 3p. A shell may have gaps between its marks, so its centre is a mean and needn't be a level. Weight in a distant band can pull a mark far out, and the centre too.", "In reality the 5f states of U are much changed by spin–orbit coupling and by correlation, which are left out, so their figures are only a rough guide.", "The shares of the highest filled and the lowest empty state are means over any states that are degenerate with them. Those within 0.3 eV can differ, since a flatter band nearby can outweigh that state.", "The rest of the states lies in shells that aren't named, such as most elements' outer s, or in no orbital, as between the atoms. Most metals' empty p shells aren't projected on, so their neighbours' counts and shares take in part of that weight.", "The empty d shell of Ca is projected on for the shares, and not for the counts.", "The d shells of Ca and U are wide enough to take in part of the neighbours' states, so their weight in the filled states can be too high.", "The remaining notes are on the crystal's structure and ground state.", "The gap in r²SCAN is typically 20 to 30% too narrow, by our tests.", "With spin–orbit coupling a gap in r²SCAN is usually too narrow, so it needn't be nearer the real one than the gap without."], "structure": {"cell": {"a": 6.929, "b": 11.881, "c": 6.439, "beta": 107.15}, "sites": [["Li", "4g", 0, 0.1408, 0], ["Ca", "4h", 0, 0.3343, 0.5], ["U", "2c", 0, 0, 0.5], ["S", "4i", 0.2343, 0, 0.2599], ["S", "8j", 0.2149, 0.1545, 0.7386]], "relaxed_in": "r²SCAN", "starting_structure": "a calculated one from the Alexandria database"}, "values": {"filled_shells": {"U 6d": {"electrons_per_atom": 3.0, "centre_eV": null, "lower_mark_eV": null, "upper_mark_eV": -1.7}, "U 5f": {"electrons_per_atom": 2.8, "centre_eV": -0.99, "lower_mark_eV": -2.0, "upper_mark_eV": -0.5}, "S 3p": {"electrons_per_atom": 4.8, "centre_eV": -1.49, "lower_mark_eV": -2.7, "upper_mark_eV": -0.4}}, "shares_within_0.3_eV_of_the_valence_band_top_percent": {"S 3p": 91, "Ca 3d": 5, "U 5f": 2, "the rest": 2}, "shares_within_0.3_eV_of_the_conduction_band_bottom_percent": {"U 5f": 99, "Ca 3d": 1}, "shares_of_the_highest_filled_state_percent": {"S 3p": 98, "Ca 3d": 1, "the rest": 1}, "shares_of_the_lowest_empty_state_percent": {"U 5f": 98, "Ca 3d": 1}}, "ground_state": {"method": "r²SCAN", "program": "our DFT code", "energy_above_hull_meV_per_atom": 64, "magnetic_order": "none"}, "notes_on_the_results": {"notes": ["Part of U 6d lies far down, among the s bands, which pull its lower mark down to −11.4 eV, and can pull its centre too, which comes out at −4.22 eV, so neither is given as a value."]}, "run_times": {"this_property": ["Our DFT code, r²SCAN single point with density of states, 2 runs (11 atoms, 100 k-points, 900-point k-mesh for the density of states): 39 to 41 s each on 16 vCPUs (Intel Xeon).", "Of these, the runs added for the analysis of the shells (methods run: r²SCAN) used 10 vCPU-minutes.", "Of these, the runs added for the analysis of the band edges (methods run: r²SCAN) used 11 vCPU-minutes.", "A calculation may also rest on runs that weren't added for it."]}}